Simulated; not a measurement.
{"formula": "Y3Co7Al2", "space_group": "R-3m", "property": "relaxed structure and formation energy", "method": {"name": "r²SCAN", "program": "dft", "known_error": "On magnetic metals in our tests, it missed measured formation enthalpies by 0.08 eV per atom and volumes by 2% on average. Its competing phases and elements may have used any of our builds. Put on one zero, their energies agreed within 0.13 meV per atom in nine of ten, but about one magnetic run in fifty ended in another state."}, "notes": ["A learned potential took the relaxation's first steps, and DFT finished it. No distortion of lower symmetry was looked for, except any that an order of spins or orbitals brings, so the crystal may be unstable against one.", "The hull is built from a list of measured and predicted phases of these elements, in the same method. Most of those were relaxed by a learned potential and then loosely by DFT, which in a few left the potential's cell as it was.", "In our tests the cohesive energies of 22 transition metals missed by 0.4 eV per atom on average, and a compound carries its elements' errors in proportion.", "The states at the Fermi level are averaged over about 0.1 eV.", "A label such as Y1 counts that element's sites, in the structure's order.", "The formation energy is relative to hcp Y (ferromagnetic in r²SCAN, unlike the real metal; the moments lower that metal by about 40 meV per Y atom), ferromagnetic fcc Co (lower in r²SCAN than its usual form) and fcc Al.", "Our list of phases has no other structure of this formula, so none was compared.", "r²SCAN puts the magnetic metals Cr, Fe and Co too low in energy beside many of their compounds, so one that has been made can seem unstable, most of all where that element is among its competing phases. In our tests, the formation energies of CoSb, Co₂P, Zr₂Co, HfCo₂, FeGe, FeSi and Cr₃Si lay about 0.1 to 0.2 eV per atom above measured ones, but those of Pt's alloys with Cr or Fe (CrPt₃, FePt, FePt₃ and Fe₃Pt) lay about as far below.", "r²SCAN can give a metal moments that are too large, or that the real one lacks, and can choose the wrong order."], "values": {"formation_energy_eV_per_atom": -0.23, "energy_above_hull_meV_per_atom": 37, "cohesive_energy_eV_per_atom": 4.62, "band_gap_eV": 0.0, "states_at_fermi_level_per_eV_per_atom": 0.62, "unenhanced_sommerfeld_coefficient_mJ_per_K2_per_mol_of_atoms": 1.47, "density_g_per_cm3": 6.69, "volume_Å3_per_atom": 15.16, "magnetic_order": "antiferromagnetic", "kind_of_order_is_decided_in_this_method": true, "net_moment_μB_per_formula_unit": 0.0, "dimensions_of_bonding": 3, "is_polar": false, "nearest_neighbours_Å": {"Co–Al": 2.44, "Co–Co": 2.45, "Y–Co": 2.91, "Y–Al": 2.99}, "neighbours": {"Y1": "6 Al at 2.99 Å, 12 Co at 3.25 Å and 2 Y at 3.31 Å", "Y2": "12 Co (6 at 2.91, 3 at 2.99 and 3 at 3.05 Å) and 4 Y (3 at 3.23 and 1 at 3.31 Å)", "Co1": "6 Co at 2.45 Å and 6 Y at 3.05 Å [icosahedron]", "Co2": "2 Al at 2.44 and 2.49 Å, 5 Co (1 at 2.45, 2 at 2.55 and 2 at 2.62 Å) and 5 Y (2 at 2.91, 1 at 2.99 and 2 at 3.25 Å) [icosahedron]", "Al": "6 Co (3 at 2.44 and 3 at 2.49 Å), 3 Y at 2.99 Å and 3 Al at 2.99 Å"}, "lowest_mixture_of_other_formulas": [{"formula": "Y3Co8", "space_group": "Im-3m", "share_of_atoms": 0.59, "formation_energy_eV_per_atom": -0.14, "structure_is_by_analogy": true}, {"formula": "Y7Co6Al7", "space_group": "P4/mbm", "share_of_atoms": 0.254, "formation_energy_eV_per_atom": -0.397, "structure_is_by_analogy": true}, {"formula": "CoAl", "space_group": "Pm-3m", "share_of_atoms": 0.155, "formation_energy_eV_per_atom": -0.537, "structure_is_from": "the Materials Project"}], "energy_above_that_mixture_meV_per_atom": 37}, "structure": {"cell": {"a": 5.171, "c": 23.564}, "sites": [["Y", "3a", 0, 0, 0], ["Y", "6c", 0, 0, 0.1404], ["Co", "3b", 0, 0, 0.5], ["Co", "18h", 0.1641, 0.8359, 0.4167], ["Al", "6c", 0, 0, 0.3314]], "relaxed_in": "r²SCAN", "before_relaxation": {"source": "a calculated one from the Alexandria database", "space_group": "R-3m", "cell": {"a": 5.165, "c": 23.45}, "sites": [["Y", "3a", 0, 0, 0], ["Y", "6c", 0, 0, 0.1403], ["Co", "3b", 0, 0, 0.5], ["Co", "18h", 0.1656, 0.8344, 0.4165], ["Al", "6c", 0, 0, 0.333]]}}, "notes_on_the_results": {"notes": ["The relaxed crystal is itself among the listed phases, one from Alexandria."]}, "run_times": {"relaxation_and_ground_state": ["The learned potential PET-OMat, first guess at the structure, which DFT may not use (12 atoms): 9 s on 4 vCPUs (AMD EPYC).", "r²SCAN single point, 5 runs (12 atoms): from 12 s (256 k-points, light settings) to 36 s (256 k-points, spin-polarised, light settings) on 4 vCPUs (AMD EPYC), summing to 1.8 min.", "r²SCAN single point, 18 runs (spin-polarised): from 15 s to 63 s (both of those: 12 atoms, 256 k-points, light settings) on 16 vCPUs (AMD EPYC), summing to 10 min.", "r²SCAN relaxation, 4 runs (spin-polarised): from 22 s (12 atoms, 242 k-points, 6 steps) to 38 s (24 atoms, 98 k-points, 5 steps) on 16 vCPUs (AMD EPYC), summing to 2.0 min.", "r²SCAN single point with band energies (24 atoms, 392 k-points, bands at 88 k-points, spin-polarised): 66 s on 16 vCPUs (AMD EPYC).", "Together these used 3.7 vCPU-hours."]}}